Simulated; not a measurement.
{"formula": "La6Co2Ge", "space_group": "Immm", "property": "orbital make-up of the electronic states", "method": {"name": "r²SCAN, with Löwdin's projections of the states", "program": "our DFT code", "known_error": "In our tests on 61 crystals, our DFT code and VASP agreed within 0.05 eV on a centre and 1 point on a share nine times in ten, but another choice of orbitals often changes a share by 10 to 60% of itself, and typically moves a centre by 0.1 eV, or by 0.3 for an early metal's d and 0.7 for a metal's p."}, "notes": ["Our DFT code projects the states on free atoms' orbitals, made orthogonal by Löwdin's method, and our own script averages over energy, so counts and shares are approximate.", "A shell's centre is the mean energy of the middle 80% of its filled states, over all its element's atoms, and its marks are the means around their 10% and 90% points. Its count includes its share of the bonds, so a formally empty shell has one too.", "Energies are from the Fermi level, and states are counted down to −12 eV, or −17 for La 5d, Ge 4s and Ge 4p. A shell may have gaps between its marks, so its centre is a mean and needn't be a level. Weight in a distant band can pull a mark far out, and the centre too.", "Densities of states are of both spins, and are converged to about 5%, except beside narrow peaks and in dips. Those at the Fermi level are averaged over about 0.1 eV, so beside a steep edge they take in its tail.", "The rest of the states lies in shells that aren't named, such as most elements' outer s, or in no orbital, as between the atoms. Most metals' empty p shells aren't projected on, so their neighbours' counts and shares take in part of that weight.", "The d shell of La is wide enough to take in part of the neighbours' states, so its weight in the filled states and at the Fermi level can be too high.", "The f shell of La is empty in the free atom, so its count is mixed in from other states, and its weight in the filled states and at the Fermi level depends much on the projection.", "The remaining notes are on the crystal's structure and ground state.", "r²SCAN puts the magnetic metals Cr, Fe and Co too low in energy beside many of their compounds, so one that has been made can seem unstable, most of all where that element is among its competing phases."], "structure": {"cell": {"a": 9.193, "b": 10.341, "c": 10.563}, "sites": [["La", "8l", 0, 0.3022, 0.2211], ["La", "8m", 0.1873, 0, 0.1619], ["La", "8n", 0.3006, 0.3333, 0], ["Co", "4g", 0, 0.2311, 0], ["Co", "4i", 0, 0, 0.344], ["Ge", "2b", 0, 0.5, 0.5], ["Ge", "2d", 0.5, 0, 0.5]], "relaxed_in": "r²SCAN", "starting_structure": "a calculated one from the Alexandria database"}, "values": {"filled_shells": {"La 5d": {"electrons_per_atom": 2.3, "centre_eV": -1.55, "lower_mark_eV": -3.3, "upper_mark_eV": -0.3}, "La 4f": {"electrons_per_atom": 0.2, "centre_eV": -1.29, "lower_mark_eV": -2.4, "upper_mark_eV": -0.3}, "Co 3d": {"electrons_per_atom": 7.9, "centre_eV": -1.65, "lower_mark_eV": -2.3, "upper_mark_eV": -0.9}, "Ge 4s": {"electrons_per_atom": 1.4, "centre_eV": -8.07, "lower_mark_eV": -8.3, "upper_mark_eV": -6.6}, "Ge 4p": {"electrons_per_atom": 2.9, "centre_eV": -1.98, "lower_mark_eV": -3.2, "upper_mark_eV": -0.7}}, "states_at_the_fermi_level_per_eV_per_atom": 0.48, "mean_states_per_eV_per_atom_in_ranges_from_the_fermi_level": {"−1.5 to 0 eV": 1.14, "−0.3 to 0 eV": 0.72, "0 to 0.3 eV": 0.54, "0 to 1.5 eV": 1.23}, "shares_at_the_fermi_level_percent": {"La 5d": 61, "Co 3d": 11, "La 4f": 7, "Ge 4p": 4, "the rest": 16}, "states_at_the_fermi_level_per_eV_per_atom_of_its_element": {"La 5d": 0.44, "La 4f": 0.051, "Co 3d": 0.24, "Ge 4s": 0.016, "Ge 4p": 0.18}}, "ground_state": {"method": "r²SCAN", "program": "our DFT code", "energy_above_hull_meV_per_atom": 76, "magnetic_order": "none"}, "notes_on_the_results": {"notes": ["Within 1.5 eV of the Fermi level the density of states, per eV and atom and averaged over about 0.1 eV, is highest (2.25) at the lower end of that range. Within 1.5 eV of the Fermi level it is lowest (0.47) at +0.05 eV."]}, "run_times": {"this_property": ["Our DFT code, r²SCAN single point with density of states (18 atoms, 5×5×5 k-mesh, 10×10×10 k-mesh for the density of states): 85 s on 16 vCPUs (AMD EPYC)."]}}